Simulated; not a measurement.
{"formula": "Ti8ZnC4", "space_group": "C2/m", "property": "orbital make-up of the electronic states", "method": {"name": "r²SCAN, with Löwdin's projections of the states", "program": "our DFT code", "known_error": "In our tests on 61 crystals, our DFT code and VASP agreed within 0.05 eV on a centre and 1 point on a share nine times in ten, but another choice of orbitals often changes a share by 10 to 60% of itself, and typically moves a centre by 0.1 eV, or by 0.3 for an early metal's d and 0.7 for a metal's p."}, "notes": ["Our DFT code projects the states on free atoms' orbitals, made orthogonal by Löwdin's method, and our own script averages over energy, so counts and shares are approximate.", "A shell's centre is the mean energy of the middle 80% of its filled states, over all its element's atoms, and its marks are the means around their 10% and 90% points. Its count includes its share of the bonds, so a formally empty shell has one too.", "In our tests against measurement (in arXiv:1505.05245 and arXiv:2007.11150), r²SCAN put the d states of Zn and Cd 1.6 to 3.2 eV too high.", "Energies are from the Fermi level, and states are counted down to −17 eV. A shell may have gaps between its marks, so its centre is a mean and needn't be a level. Weight in a distant band can pull a mark far out, and the centre too.", "Densities of states are of both spins, and are converged to about 5%, except beside narrow peaks and in dips. Those at the Fermi level are averaged over about 0.1 eV, so beside a steep edge they take in its tail.", "The rest of the states lies in shells that aren't named, such as most elements' outer s, or in no orbital, as between the atoms. Most metals' empty p shells aren't projected on, so their neighbours' counts and shares take in part of that weight.", "The remaining notes are on the crystal's structure and ground state.", "The crystal's structure is within 0.1 Å of space group I4/m."], "structure": {"cell": {"a": 14.93, "b": 3.112, "c": 10.547, "beta": 134.88}, "sites": [["Ti", "4i", 0.0428, 0, 0.7016], ["Ti", "4i", 0.3126, 0, 0.9597], ["Ti", "4i", 0.3521, 0, 0.6655], ["Ti", "4i", 0.3427, 0, 0.3855], ["Zn", "2a", 0, 0, 0], ["C", "4i", 0.154, 0, 0.4763], ["C", "4i", 0.3228, 0, 0.1685]], "relaxed_in": "r²SCAN", "starting_structure": "a calculated one from the Alexandria database"}, "values": {"filled_shells": {"Ti 3d": {"electrons_per_atom": 2.8, "centre_eV": -1.99, "lower_mark_eV": -6.0, "upper_mark_eV": -0.3}, "Zn 3d": {"electrons_per_atom": 9.9, "centre_eV": -6.71, "lower_mark_eV": -6.8, "upper_mark_eV": -6.6}, "C 2p": {"electrons_per_atom": 3.4, "centre_eV": -3.47, "lower_mark_eV": -4.8, "upper_mark_eV": -2.3}}, "states_at_the_fermi_level_per_eV_per_atom": 0.57, "mean_states_per_eV_per_atom_in_ranges_from_the_fermi_level": {"−1.5 to 0 eV": 0.77, "−0.3 to 0 eV": 0.67, "0 to 0.3 eV": 0.58, "0 to 1.5 eV": 0.57}, "shares_at_the_fermi_level_percent": {"Ti 3d": 87, "C 2p": 3, "the rest": 10}, "states_at_the_fermi_level_per_eV_per_atom_of_its_element": {"Ti 3d": 0.8, "Zn 3d": 0.012, "C 2p": 0.052}}, "ground_state": {"method": "r²SCAN", "program": "our DFT code", "energy_above_hull_meV_per_atom": 44, "magnetic_order": "none"}, "notes_on_the_results": {"notes": ["Within 1.5 eV of the Fermi level the density of states, per eV and atom and averaged over about 0.1 eV, is highest (1.06) at −1.15 eV. It stays above half of that from −1.43 to +0.28 eV. Within 1.5 eV of the Fermi level it is lowest (0.33) at the lower end of that range."]}, "run_times": {"this_property": ["Our DFT code, r²SCAN single point with density of states (13 atoms, 12×12×12 k-mesh, 22×22×22 k-mesh for the density of states): 3.5 min on 16 vCPUs (AMD EPYC)."]}}